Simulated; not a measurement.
{"series": "The ions of HfEtClₙ, in the gas", "what_changes": "the number of Cl ligands, n", "about": "These values are gathered from the members' own records, and the series may have further members that aren't given here. A pair of members is compared in the methods that have both. The methods disagree on it if two put it in opposite orders, each by more than any stated margin, and it's otherwise too close to tell if one is within that margin. Signs are counted likewise. A percentage is null where the mean size is within the margin. Agreement between methods doesn't show that they're right.", "quantities": [{"quantity": "the vertical ionisation energy, in eV", "methods_and_checks": ["Single points in PySCF, in a triple-zeta basis with diffuse functions (quadruple zeta for CCSD(T)), on ωB97X-D3(BJ) structures, with a shared spin–orbit shift and, unless the value is vertical, zero-point energy. A member may never have been made. The check that follows covers only the members that are marked as within it. On 24 measured vertical ionisation energies of transition metals' compounds (d⁰ and d¹⁰ halides and oxides, metallocenes and two carbonyls), ωB97M-V is off by a mean of 0.22 eV (2.3%), which passes the limit of 5% that was set beforehand, as do its trends."], "members": [{"member": "HfEt", "note": "In ωB97M-V, HfEt⁺ at the neutral's structure is a mixture of spins (⟨S²⟩ is 0.35, against 0.00 for a pure singlet), and no energy is corrected for that.", "ωB97M-V": 6.29, "PBE0-D3(BJ)": 6.25, "r²SCAN-D4": 6.19, "B2GP-PLYP-D3(BJ)": 6.27, "CCSD(T)": 6.37}, {"member": "HfEtCl", "ωB97M-V": 7.24, "PBE0-D3(BJ)": 6.97, "r²SCAN-D4": 7.04, "B2GP-PLYP-D3(BJ)": 7.11, "CCSD(T)": 7.3}, {"member": "HfEtCl2", "ωB97M-V": 7.53, "PBE0-D3(BJ)": 7.55, "r²SCAN-D4": 7.61, "B2GP-PLYP-D3(BJ)": 7.53, "CCSD(T)": 7.54}, {"member": "HfEtCl3", "ωB97M-V": 9.96, "PBE0-D3(BJ)": 9.79, "r²SCAN-D4": 9.64, "B2GP-PLYP-D3(BJ)": 9.89, "CCSD(T)": 9.96}], "agreement": {"margin": 0.05, "all methods": {"on_each_member's_sign": {"agree": 4, "disagree": 0}, "on_each_pair's_order": {"agree": 6, "disagree": 0}}, "PBE0-D3(BJ) against ωB97M-V": {"on_each_member's_sign": {"agree": 4, "disagree": 0}, "on_each_pair's_order": {"agree": 6, "disagree": 0}, "mean_difference": -0.115, "mean_absolute_difference_as_percent_of_the_mean_size": 1.6, "mean_absolute_difference_in_changes_between_members_as_percent_of_their_mean_size": 8.8}, "r²SCAN-D4 against ωB97M-V": {"on_each_member's_sign": {"agree": 4, "disagree": 0}, "on_each_pair's_order": {"agree": 6, "disagree": 0}, "mean_difference": -0.135, "mean_absolute_difference_as_percent_of_the_mean_size": 2.3, "mean_absolute_difference_in_changes_between_members_as_percent_of_their_mean_size": 11.5}, "B2GP-PLYP-D3(BJ) against ωB97M-V": {"on_each_member's_sign": {"agree": 4, "disagree": 0}, "on_each_pair's_order": {"agree": 6, "disagree": 0}, "mean_difference": -0.055, "mean_absolute_difference_as_percent_of_the_mean_size": 0.7, "mean_absolute_difference_in_changes_between_members_as_percent_of_their_mean_size": 3.9}, "CCSD(T) against ωB97M-V": {"on_each_member's_sign": {"agree": 4, "disagree": 0}, "on_each_pair's_order": {"agree": 6, "disagree": 0}, "mean_difference": 0.0375, "mean_absolute_difference_as_percent_of_the_mean_size": 0.5, "mean_absolute_difference_in_changes_between_members_as_percent_of_their_mean_size": 2.6}}}, {"quantity": "the adiabatic ionisation energy, in eV", "methods_and_checks": ["Single points in PySCF, in a triple-zeta basis with diffuse functions (quadruple zeta for CCSD(T)), on ωB97X-D3(BJ) structures, with a shared spin–orbit shift and, unless the value is vertical, zero-point energy. A member may never have been made. Each ion has the lowest form that any start reached. Other isomers weren't searched for, and may lie lower. The check that follows covers only the members that are marked as within it. On 23 measured adiabatic ionisation energies of transition metals' compounds (small oxides, carbonyls, Cp compounds and three monofluorides), ωB97M-V is off by a mean of 0.22 eV (2.9%), which passes the limit of 5% that was set beforehand, as do its trends."], "members": [{"member": "HfEt", "note": "HfEt⁺ has 1 new Hf–C contact at a bonding distance (2.59 Å) and 1 new Hf–H contact at a bonding distance (2.33 Å). So this value isn't comparable with an intact ion's. In ωB97M-V, HfEt⁺ is a mixture of spins (⟨S²⟩ is 0.35, against 0.00 for a pure singlet), and no energy is corrected for that.", "ωB97M-V": 6.26, "PBE0-D3(BJ)": 6.19, "r²SCAN-D4": 6.12, "B2GP-PLYP-D3(BJ)": 6.26, "CCSD(T)": 6.38}, {"member": "HfEtCl", "note": "HfEtCl⁺ has 1 new Hf–C contact at a bonding distance (2.44 Å). So this value isn't comparable with an intact ion's. ", "ωB97M-V": 6.66, "PBE0-D3(BJ)": 6.39, "r²SCAN-D4": 6.37, "B2GP-PLYP-D3(BJ)": 6.58, "CCSD(T)": 6.76}, {"member": "HfEtCl2", "note": "HfEtCl2⁺ has 1 new Hf–C contact at a bonding distance (2.52 Å) and 1 new Hf–H contact at a bonding distance (2.15 Å). So this value isn't comparable with an intact ion's.", "ωB97M-V": 6.7, "PBE0-D3(BJ)": 6.69, "r²SCAN-D4": 6.7, "B2GP-PLYP-D3(BJ)": 6.68, "CCSD(T)": 6.74}, {"member": "HfEtCl3", "ωB97M-V": 9.09, "PBE0-D3(BJ)": 8.95, "r²SCAN-D4": 8.83, "B2GP-PLYP-D3(BJ)": 9.04, "CCSD(T)": 9.12}], "agreement": {"margin": 0.05, "all methods": {"on_each_member's_sign": {"agree": 4, "disagree": 0}, "on_each_pair's_order": {"agree": 5, "disagree": 0, "too_close_to_tell": 1}}, "PBE0-D3(BJ) against ωB97M-V": {"on_each_member's_sign": {"agree": 4, "disagree": 0}, "on_each_pair's_order": {"agree": 5, "disagree": 0, "too_close_to_tell": 1}, "mean_difference": -0.123, "mean_absolute_difference_as_percent_of_the_mean_size": 1.7, "mean_absolute_difference_in_changes_between_members_as_percent_of_their_mean_size": 10.0}, "r²SCAN-D4 against ωB97M-V": {"on_each_member's_sign": {"agree": 4, "disagree": 0}, "on_each_pair's_order": {"agree": 5, "disagree": 0, "too_close_to_tell": 1}, "mean_difference": -0.172, "mean_absolute_difference_as_percent_of_the_mean_size": 2.4, "mean_absolute_difference_in_changes_between_members_as_percent_of_their_mean_size": 11.6}, "B2GP-PLYP-D3(BJ) against ωB97M-V": {"on_each_member's_sign": {"agree": 4, "disagree": 0}, "on_each_pair's_order": {"agree": 5, "disagree": 0, "too_close_to_tell": 1}, "mean_difference": -0.0375, "mean_absolute_difference_as_percent_of_the_mean_size": 0.5, "mean_absolute_difference_in_changes_between_members_as_percent_of_their_mean_size": 3.2}, "CCSD(T) against ωB97M-V": {"on_each_member's_sign": {"agree": 4, "disagree": 0}, "on_each_pair's_order": {"agree": 5, "disagree": 0, "too_close_to_tell": 1}, "mean_difference": 0.0725, "mean_absolute_difference_as_percent_of_the_mean_size": 1.0, "mean_absolute_difference_in_changes_between_members_as_percent_of_their_mean_size": 3.9}}}, {"quantity": "the adiabatic electron affinity, in eV", "methods_and_checks": ["Single points in PySCF, in a triple-zeta basis with diffuse functions (quadruple zeta for CCSD(T)), on ωB97X-D3(BJ) structures, with a shared spin–orbit shift and, unless the value is vertical, zero-point energy. A member may never have been made. Each ion has the lowest form that any start reached. Other isomers weren't searched for, and may lie lower. The check that follows covers only the members that are marked as within it. On 36 measured adiabatic electron affinities of transition metals' compounds (mostly oxides and carbonyls, with only two halides), ωB97M-V is off by a mean of 0.20 eV (9.8%), which passes the limit of 12% that was set beforehand, as do its trends."], "members": [{"member": "HfEt", "note": "In ωB97M-V the anion lies above the neutral and a free electron, so it's at best metastable. HfEt⁻ holds its electron so weakly that more diffuse functions might bind it markedly more.", "ωB97M-V": -0.04, "PBE0-D3(BJ)": 0.19, "r²SCAN-D4": 0.31, "B2GP-PLYP-D3(BJ)": 0.0, "CCSD(T)": 0.11}, {"member": "HfEtCl", "ωB97M-V": 0.72, "PBE0-D3(BJ)": 0.85, "r²SCAN-D4": 0.79, "B2GP-PLYP-D3(BJ)": 0.76, "CCSD(T)": 0.75}, {"member": "HfEtCl2", "ωB97M-V": 1.05, "PBE0-D3(BJ)": 0.92, "r²SCAN-D4": 0.85, "B2GP-PLYP-D3(BJ)": 1.07, "CCSD(T)": 1.2}, {"member": "HfEtCl3", "ωB97M-V": 0.77, "PBE0-D3(BJ)": 0.73, "r²SCAN-D4": 0.74, "B2GP-PLYP-D3(BJ)": 0.68, "CCSD(T)": 0.76}], "agreement": {"margin": 0.05, "all methods": {"on_each_member's_sign": {"agree": 3, "disagree": 0, "too_close_to_tell": 1}, "on_each_pair's_order": {"agree": 5, "disagree": 0, "too_close_to_tell": 1}}, "PBE0-D3(BJ) against ωB97M-V": {"on_each_member's_sign": {"agree": 3, "disagree": 0, "too_close_to_tell": 1}, "on_each_pair's_order": {"agree": 5, "disagree": 0, "too_close_to_tell": 1}, "mean_difference": 0.0475, "mean_absolute_difference_as_percent_of_the_mean_size": 20.5, "mean_absolute_difference_in_changes_between_members_as_percent_of_their_mean_size": 37.7}, "r²SCAN-D4 against ωB97M-V": {"on_each_member's_sign": {"agree": 3, "disagree": 0, "too_close_to_tell": 1}, "on_each_pair's_order": {"agree": 5, "disagree": 0, "too_close_to_tell": 1}, "mean_difference": 0.0475, "mean_absolute_difference_as_percent_of_the_mean_size": 25.2, "mean_absolute_difference_in_changes_between_members_as_percent_of_their_mean_size": 52.7}, "B2GP-PLYP-D3(BJ) against ωB97M-V": {"on_each_member's_sign": {"agree": 3, "disagree": 0, "too_close_to_tell": 1}, "on_each_pair's_order": {"agree": 5, "disagree": 0, "too_close_to_tell": 1}, "mean_difference": 0.0025, "mean_absolute_difference_as_percent_of_the_mean_size": 7.4, "mean_absolute_difference_in_changes_between_members_as_percent_of_their_mean_size": 12.3}, "CCSD(T) against ωB97M-V": {"on_each_member's_sign": {"agree": 3, "disagree": 0, "too_close_to_tell": 1}, "on_each_pair's_order": {"agree": 5, "disagree": 0, "too_close_to_tell": 1}, "mean_difference": 0.08, "mean_absolute_difference_as_percent_of_the_mean_size": 13.2, "mean_absolute_difference_in_changes_between_members_as_percent_of_their_mean_size": 18.1}}}, {"quantity": "the peak of the total cross section for ionisation by electrons, in Å²", "methods_and_checks": ["The binary-encounter-Bethe (BEB) model, on PySCF's Hartree–Fock orbitals with its threshold moved to DFT's ionisation energy, or on G₀W₀'s levels from ωB97X-D3(BJ). Both have core potentials beyond Ne. On 1 measured peak cross section of a transition metal's compound, BEB on Hartree–Fock's levels is off by 0.30 Å² (2.0%), but that is too few to judge."], "members": [{"member": "HfEt", "BEB on Hartree–Fock's levels": 12.7, "BEB on G₀W₀'s levels": 13.7}, {"member": "HfEtCl", "BEB on Hartree–Fock's levels": 14.0, "BEB on G₀W₀'s levels": 15.6}, {"member": "HfEtCl2", "BEB on Hartree–Fock's levels": 16.0, "BEB on G₀W₀'s levels": 17.9}, {"member": "HfEtCl3", "BEB on Hartree–Fock's levels": 17.9, "BEB on G₀W₀'s levels": 20.3}], "agreement": {"BEB on G₀W₀'s levels against BEB on Hartree–Fock's levels": {"on_each_member's_sign": {"agree": 4, "disagree": 0}, "on_each_pair's_order": {"agree": 6, "disagree": 0}, "mean_difference": 1.73, "mean_absolute_difference_as_percent_of_the_mean_size": 11.4, "mean_absolute_difference_in_changes_between_members_as_percent_of_their_mean_size": 25.6}}}, {"quantity": "the mean static electronic polarisability, in Å³", "methods_and_checks": ["ωB97M-V without its VV10 term, in PySCF, with all electrons in x2c-TZVPPall and diffuse functions. The polarisability is the electronic part alone, from the dipole in small static fields. The check that follows covers only the members that are marked as within it. On 16 measured polarisabilities (of hydrides, halides, three metallocenes and OsO4), ωB97M-V is off by a mean of 0.31 Å³ (3.6%), which passes the limit of 6% that was set beforehand, as do its trends."], "members": [{"member": "HfEt", "ωB97M-V": 17.3}, {"member": "HfEtCl", "ωB97M-V": 16.1}, {"member": "HfEtCl2", "ωB97M-V": 14.8}, {"member": "HfEtCl3", "ωB97M-V": 15.8}]}]}